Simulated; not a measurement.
{"formula": "Ca2Zn3Al4Sn", "space_group": "P-4m2", "property": "electric field gradients and quadrupole couplings", "method": {"name": "r²SCAN", "program": "dft", "known_error": "In our tests on 74 crystals, 83 quadrupole couplings of various elements lay typically 10% from the measured ones, and within 25% four times in five, though small ones can be far off."}, "notes": ["The gradients are for atoms at rest. Vzz is the tensor's principal value of largest size. A coupling is the size of eQVzz/h, for the isotope's tabulated quadrupole moment Q (Stone, IAEA, INDC(NDS)-0833, 2021). A site's number counts its element's sites in the structure's order.", "Spin–orbit coupling is left out, which can move the gradients at and beside Sn. In our tests it moved some heavy elements' by next to nothing, and Bi's in Bi₂Se₃ by over half."], "caution": "Some of these results are doubtful; see the notes after them.", "values": {"sites": {"Ca": {"Vzz_1e21_V_per_m2": 1.37, "asymmetry": 0.36, "isotope": "43Ca", "quadrupole_coupling_size_MHz": 1.36, "highest_NQR_line_MHz": 0.287}, "Zn1": {"Vzz_1e21_V_per_m2": -4.4, "asymmetry": 0.0, "isotope": "67Zn", "quadrupole_coupling_size_MHz": 13.0, "highest_NQR_line_MHz": 3.89}, "Zn2": {"Vzz_1e21_V_per_m2": -1.95, "asymmetry": 0.3, "isotope": "67Zn", "quadrupole_coupling_size_MHz": 5.76, "highest_NQR_line_MHz": 1.7}, "Al1": {"Vzz_1e21_V_per_m2": -1.37, "asymmetry": 0.0, "Vzz_axis": "along c", "isotope": "27Al", "quadrupole_coupling_size_MHz": 4.87, "highest_NQR_line_MHz": 1.46}, "Al2": {"Vzz_1e21_V_per_m2": -1.64, "asymmetry": 0.0, "Vzz_axis": "along c", "isotope": "27Al", "quadrupole_coupling_size_MHz": 5.83, "highest_NQR_line_MHz": 1.75}, "Al3": {"Vzz_1e21_V_per_m2": -2.05, "asymmetry": 0.4, "Vzz_axis": "along c (towards a neighbouring Zn)", "isotope": "27Al", "quadrupole_coupling_size_MHz": 7.26, "highest_NQR_line_MHz": 2.12}, "Sn": {"Vzz_1e21_V_per_m2": -7.86, "asymmetry": 0.0}}}, "structure": {"cell": {"a": 4.229, "c": 11.383}, "sites": [["Ca", "2g", 0, 0.5, 0.2637], ["Zn", "1a", 0, 0, 0], ["Zn", "2g", 0, 0.5, 0.6331], ["Al", "1c", 0.5, 0.5, 0.5], ["Al", "1d", 0, 0, 0.5], ["Al", "2g", 0, 0.5, 0.85], ["Sn", "1b", 0.5, 0.5, 0]], "relaxed_in": "r²SCAN", "starting_structure": "a calculated one from the Alexandria database"}, "ground_state": {"method": "r²SCAN", "program": "dft", "energy_above_hull_meV_per_atom": 63, "magnetic_order": "none"}, "notes_on_the_results": {"notes": ["By Löwdin's projections, Al1's p orbital along the axis of Vzz holds 1.08 electrons, and the two across it 0.83 each on average; Al2's p orbital along the axis of Vzz holds 1.10 electrons, and the two across it 0.82 each on average; Al3's p orbital along the axis of Vzz holds 1.00 electrons, and the two across it 0.86 each on average. These counts move charge from anions to cations, so they compare only between sites with like neighbours, and to about 0.03 electron. In our tests such counts followed large changes of a gradient, but not always those of about 10%.", "At Ca, Zn1, Zn2 and Sn, a coarser mesh of k-points may change the gradient by up to a quarter, or by 0.04 × 10²¹ V/m² where it is small."]}, "run_times": {"this_property": ["r²SCAN single point with electric field gradients, 2 runs (10 atoms): 12 s (968 k-points) and 18 s (1,960 k-points) on 16 vCPUs (AMD EPYC).", "r²SCAN single point (10 atoms, 432 k-points): 23 s on 4 vCPUs (AMD EPYC).", "Together these used 9.5 vCPU-minutes."]}}